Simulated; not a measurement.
{"material": "amorphous Ta₀.₈Al₀.₂O₂.₃ on GaN", "family": "amorphous insulators on GaN and silicon carbide", "design": {"channel": "GaN", "host": "Ta", "guest": "Al", "share": 0.2, "nitrogen": 0}, "what": "one periodic stack of amorphous Ta₀.₈Al₀.₂O₂.₃ and GaN(0001), with two interfaces", "formula": "Al6Ga120Ta24H18N120O78", "method": "Quenched from the melt with the learned potential PET-MAD, and partly relaxed in r²SCAN with the channel's inner planes held. The barriers use this stack's line-up, HSE06 edges for the channel, and dielectric-dependent PBE0 edges for the vibrating glass. The channel is two mirrored halves, whose backs are capped with hydrogen and face each other across a gap.", "check_against_measurements": {"summary": "Barriers for holes were compared with 18 photoemission values from three groups, mostly of simple oxides on GaN. A change of insulator within one group's values was 0.63 eV off, against 1.03 eV for predicting no change, but among the metal oxides alone it was hardly better than predicting no change. Barriers for electrons failed the same check (1.6 eV off, no better than no change), and oxynitrides, the interface's own dipole and the other properties are unchecked.", "properties": {"barrier for holes": {"bar": "missed, with an error in a change of 0.63 eV, where 0.5 was allowed and predicting no change gives 1.03", "least_change_taken_as_resolved": "0.65 eV"}}, "failed": {"barrier for electrons": "an error in a change of 1.63 eV, against a bar of 0.50 and 1.60 for predicting no change"}}, "known_limit": "Against 12 measured cases on GaN and SiC, ten of this method's conduction edges were within about 0.8 eV, as often high as low. MgO's was about 3 eV too low, and that of an oxide of Al and Ti 1.5 eV too high. So a change in the barrier for electrons between insulators was no better than predicting none.", "caveats": ["By our own rule, a cell is partly crystallised if its cations' strongest Bragg peak is over half a perfect crystal's. Glassy ones have 0.15 to 0.4 of it, and some lie between.", "The hybrid's gaps of these glasses can miss those of real films by about 2 eV either way. Silica's is 9.9 eV against a measured 8.9 (Afanas'ev and Stesmans, 2000), and MgO's barriers on GaN are 2.3 eV for holes and 0.1 for electrons, against a measured 1.2 and 2.8 (Supardan and colleagues, 2019)."], "against_photoemission": "This very pair wasn't compared. In the check's Ta₂O₅ on GaN, the insulator's conduction edge over the channel's valence edge is 0.78 eV above one group's measured value, and the barrier for holes is 0.44 eV above one group's measured value. This design may miss by another amount.", "quench_ps": 13.8, "partly_crystallised": false, "strongest_bragg_peak_of_the_cations": 0.291, "barriers_ev": {"electrons": 1.789, "holes": 0.718}, "r2scan_gap_at_one_k_point_ev": 2.265, "largest_force_left_ev_angstrom": 0.117, "structure_from_learned_potential": {"lattice_angstrom": [[9.567, 5.524, 0.0], [-9.567, 5.524, 0.0], [0.0, 0.0, 46.379]], "sites_fractional": [["Ga", 0.9991, 0.4995, 0.5971], ["Ga", 0.1739, 0.8383, 0.6067], ["Ga", 0.0021, 0.0031, 0.6084], ["Ga", 0.1656, 0.3351, 0.6056], ["Ga", 0.3315, 0.6654, 0.6043], ["Ga", 0.3379, 0.1686, 0.6048], ["Ga", 0.5, 0.4949, 0.6055], ["Ga", 0.6637, 0.8305, 0.6031], ["Ga", 0.5, 0.0014, 0.6031], ["Ga", 0.6673, 0.3323, 0.6036], ["Ga", 0.8376, 0.6672, 0.6069], ["Ga", 0.8296, 0.161, 0.6039], ["N", 0.1652, 0.6684, 0.5905], ["N", 0.3345, 0.0018, 0.5901], ["N", 0.1683, 0.1686, 0.5927], ["N", 0.3334, 0.4988, 0.5918], ["N", 0.4963, 0.8312, 0.5902], ["N", 0.5013, 0.332, 0.5896], ["N", 0.669, 0.6645, 0.5925], ["N", 0.8351, 0.9964, 0.591], ["N", 0.6687, 0.1668, 0.59], ["N", 0.8338, 0.5022, 0.5903], ["N", 0.0041, 0.837, 0.5937], ["N", 0.9964, 0.3304, 0.5904], ["Ga", 0.1683, 0.6693, 0.5481], ["Ga", 0.3334, 0.0006, 0.5487], ["Ga", 0.1669, 0.1663, 0.5499], ["Ga", 0.3336, 0.4995, 0.5494], ["Ga", 0.4995, 0.8332, 0.5485], ["Ga", 0.4995, 0.3328, 0.5485], ["Ga", 0.667, 0.6658, 0.5496], ["Ga", 0.8344, 0.9993, 0.549], ["Ga", 0.6669, 0.1668, 0.5484], ["Ga", 0.8316, 0.5006, 0.548], ["Ga", 0.0009, 0.8346, 0.5504], ["Ga", 0.9996, 0.3313, 0.5479], ["N", 0.0, 0.5, 0.5352], ["N", 0.1667, 0.8333, 0.5352], ["N", 0.0, 0.0, 0.5352], ["N", 0.1667, 0.3333, 0.5352], ["N", 0.3333, 0.6667, 0.5352], ["N", 0.3333, 0.1667, 0.5352], ["N", 0.5, 0.5, 0.5352], ["N", 0.6667, 0.8333, 0.5352], ["N", 0.5, 0.0, 0.5352], ["N", 0.6667, 0.3333, 0.5352], ["N", 0.8333, 0.6667, 0.5352], ["N", 0.8333, 0.1667, 0.5352], ["Ga", 0.0, 0.5, 0.493], ["Ga", 0.1667, 0.8333, 0.493], ["Ga", 0.0, 0.0, 0.493], ["Ga", 0.1667, 0.3333, 0.493], ["Ga", 0.3333, 0.6667, 0.493], ["Ga", 0.3333, 0.1667, 0.493], ["Ga", 0.5, 0.5, 0.493], ["Ga", 0.6667, 0.8333, 0.493], ["Ga", 0.5, 0.0, 0.493], ["Ga", 0.6667, 0.3333, 0.493], ["Ga", 0.8333, 0.6667, 0.493], ["Ga", 0.8333, 0.1667, 0.493], ["N", 0.1667, 0.6667, 0.4792], ["N", 0.3333, 1.0, 0.4792], ["N", 0.1667, 0.1667, 0.4792], ["N", 0.3333, 0.5, 0.4792], ["N", 0.5, 0.8333, 0.4792], ["N", 0.5, 0.3333, 0.4792], ["N", 0.6667, 0.6667, 0.4792], ["N", 0.8333, 1.0, 0.4792], ["N", 0.6667, 0.1667, 0.4792], ["N", 0.8333, 0.5, 0.4792], ["N", 0.0, 0.8333, 0.4792], ["N", 1.0, 0.3333, 0.4792], ["Ga", 0.1667, 0.6667, 0.437], ["Ga", 0.3333, 1.0, 0.437], ["Ga", 0.1667, 0.1667, 0.437], ["Ga", 0.3333, 0.5, 0.437], ["Ga", 0.5, 0.8333, 0.437], ["Ga", 0.5, 0.3333, 0.437], ["Ga", 0.6667, 0.6667, 0.437], ["Ga", 0.8333, 1.0, 0.437], ["Ga", 0.6667, 0.1667, 0.437], ["Ga", 0.8333, 0.5, 0.437], ["Ga", 0.0, 0.8333, 0.437], ["Ga", 1.0, 0.3333, 0.437], ["N", 0.0, 0.5, 0.4232], ["N", 0.1667, 0.8333, 0.4232], ["N", 0.0, 0.0, 0.4232], ["N", 0.1667, 0.3333, 0.4232], ["N", 0.3333, 0.6667, 0.4232], ["N", 0.3333, 0.1667, 0.4232], ["N", 0.5, 0.5, 0.4232], ["N", 0.6667, 0.8333, 0.4232], ["N", 0.5, 0.0, 0.4232], ["N", 0.6667, 0.3333, 0.4232], ["N", 0.8333, 0.6667, 0.4232], ["N", 0.8333, 0.1667, 0.4232], ["Ga", 0.0, 0.5, 0.381], ["Ga", 0.1667, 0.8333, 0.381], ["Ga", 0.0, 0.0, 0.381], ["Ga", 0.1667, 0.3333, 0.381], ["Ga", 0.3333, 0.6667, 0.381], ["Ga", 0.3333, 0.1667, 0.381], ["Ga", 0.5, 0.5, 0.381], ["Ga", 0.6667, 0.8333, 0.381], ["Ga", 0.5, 0.0, 0.381], ["Ga", 0.6667, 0.3333, 0.381], ["Ga", 0.8333, 0.6667, 0.381], ["Ga", 0.8333, 0.1667, 0.381], ["N", 0.1667, 0.6667, 0.3672], ["N", 0.3333, 1.0, 0.3672], ["N", 0.1667, 0.1667, 0.3672], ["N", 0.3333, 0.5, 0.3672], ["N", 0.5, 0.8333, 0.3672], ["N", 0.5, 0.3333, 0.3672], ["N", 0.6667, 0.6667, 0.3672], ["N", 0.8333, 1.0, 0.3672], ["N", 0.6667, 0.1667, 0.3672], ["N", 0.8333, 0.5, 0.3672], ["N", 0.0, 0.8333, 0.3672], ["N", 1.0, 0.3333, 0.3672], ["H", 0.3333, 1.0, 0.3452], ["H", 0.1667, 0.1667, 0.3452], ["H", 0.3333, 0.5, 0.3452], ["H", 0.5, 0.8333, 0.3452], ["H", 0.6667, 0.6667, 0.3452], ["H", 0.6667, 0.1667, 0.3452], ["H", 0.8333, 0.5, 0.3452], ["H", 0.0, 0.8333, 0.3452], ["H", 1.0, 0.3333, 0.3452], ["Ga", 0.9969, 0.4995, 0.9986], ["Ga", 0.1656, 0.8323, 0.9997], ["Ga", 0.9992, 0.0019, 0.0024], ["Ga", 0.1641, 0.3356, 0.9996], ["Ga", 0.3348, 0.669, 0.0002], ["Ga", 0.3336, 0.1658, 0.0009], ["Ga", 0.4936, 0.4914, 0.998], ["Ga", 0.6653, 0.8362, 0.0001], ["Ga", 0.5003, 0.0003, 0.0019], ["Ga", 0.6677, 0.3343, 0.0019], ["Ga", 0.8333, 0.6674, 0.0007], ["Ga", 0.8321, 0.1675, 0.9998], ["N", 0.1641, 0.6649, 0.0127], ["N", 0.3315, 0.998, 0.0143], ["N", 0.168, 0.1712, 0.0139], ["N", 0.3325, 0.5001, 0.013], ["N", 0.499, 0.834, 0.0153], ["N", 0.4997, 0.3312, 0.0145], ["N", 0.6616, 0.6635, 0.0119], ["N", 0.833, 0.0022, 0.0141], ["N", 0.6675, 0.1675, 0.0147], ["N", 0.834, 0.5014, 0.0145], ["N", 0.999, 0.8335, 0.0143], ["N", 0.9976, 0.3345, 0.0139], ["Ga", 0.1661, 0.6662, 0.0553], ["Ga", 0.3331, 0.9995, 0.0561], ["Ga", 0.1673, 0.1681, 0.056], ["Ga", 0.3334, 0.5, 0.0554], ["Ga", 0.4999, 0.8333, 0.0564], ["Ga", 0.5, 0.3333, 0.0562], ["Ga", 0.6654, 0.6658, 0.055], ["Ga", 0.8329, 0.0006, 0.0561], ["Ga", 0.6672, 0.1668, 0.0563], ["Ga", 0.8341, 0.5002, 0.0562], ["Ga", 0.0001, 0.833, 0.0562], ["Ga", 0.9996, 0.3337, 0.0557], ["N", 0.0, 0.5, 0.0698], ["N", 0.1667, 0.8333, 0.0698], ["N", 0.0, 0.0, 0.0698], ["N", 0.1667, 0.3333, 0.0698], ["N", 0.3333, 0.6667, 0.0698], ["N", 0.3333, 0.1667, 0.0698], ["N", 0.5, 0.5, 0.0698], ["N", 0.6667, 0.8333, 0.0698], ["N", 0.5, 0.0, 0.0698], ["N", 0.6667, 0.3333, 0.0698], ["N", 0.8333, 0.6667, 0.0698], ["N", 0.8333, 0.1667, 0.0698], ["Ga", 0.0, 0.5, 0.112], ["Ga", 0.1667, 0.8333, 0.112], ["Ga", 0.0, 0.0, 0.112], ["Ga", 0.1667, 0.3333, 0.112], ["Ga", 0.3333, 0.6667, 0.112], ["Ga", 0.3333, 0.1667, 0.112], ["Ga", 0.5, 0.5, 0.112], ["Ga", 0.6667, 0.8333, 0.112], ["Ga", 0.5, 0.0, 0.112], ["Ga", 0.6667, 0.3333, 0.112], ["Ga", 0.8333, 0.6667, 0.112], ["Ga", 0.8333, 0.1667, 0.112], ["N", 0.1667, 0.6667, 0.1258], ["N", 0.3333, 1.0, 0.1258], ["N", 0.1667, 0.1667, 0.1258], ["N", 0.3333, 0.5, 0.1258], ["N", 0.5, 0.8333, 0.1258], ["N", 0.5, 0.3333, 0.1258], ["N", 0.6667, 0.6667, 0.1258], ["N", 0.8333, 1.0, 0.1258], ["N", 0.6667, 0.1667, 0.1258], ["N", 0.8333, 0.5, 0.1258], ["N", 0.0, 0.8333, 0.1258], ["N", 1.0, 0.3333, 0.1258], ["Ga", 0.1667, 0.6667, 0.168], ["Ga", 0.3333, 1.0, 0.168], ["Ga", 0.1667, 0.1667, 0.168], ["Ga", 0.3333, 0.5, 0.168], ["Ga", 0.5, 0.8333, 0.168], ["Ga", 0.5, 0.3333, 0.168], ["Ga", 0.6667, 0.6667, 0.168], ["Ga", 0.8333, 1.0, 0.168], ["Ga", 0.6667, 0.1667, 0.168], ["Ga", 0.8333, 0.5, 0.168], ["Ga", 0.0, 0.8333, 0.168], ["Ga", 1.0, 0.3333, 0.168], ["N", 0.0, 0.5, 0.1818], ["N", 0.1667, 0.8333, 0.1818], ["N", 0.0, 0.0, 0.1818], ["N", 0.1667, 0.3333, 0.1818], ["N", 0.3333, 0.6667, 0.1818], ["N", 0.3333, 0.1667, 0.1818], ["N", 0.5, 0.5, 0.1818], ["N", 0.6667, 0.8333, 0.1818], ["N", 0.5, 0.0, 0.1818], ["N", 0.6667, 0.3333, 0.1818], ["N", 0.8333, 0.6667, 0.1818], ["N", 0.8333, 0.1667, 0.1818], ["Ga", 0.0, 0.5, 0.224], ["Ga", 0.1667, 0.8333, 0.224], ["Ga", 0.0, 0.0, 0.224], ["Ga", 0.1667, 0.3333, 0.224], ["Ga", 0.3333, 0.6667, 0.224], ["Ga", 0.3333, 0.1667, 0.224], ["Ga", 0.5, 0.5, 0.224], ["Ga", 0.6667, 0.8333, 0.224], ["Ga", 0.5, 0.0, 0.224], ["Ga", 0.6667, 0.3333, 0.224], ["Ga", 0.8333, 0.6667, 0.224], ["Ga", 0.8333, 0.1667, 0.224], ["N", 0.1667, 0.6667, 0.2378], ["N", 0.3333, 1.0, 0.2378], ["N", 0.1667, 0.1667, 0.2378], ["N", 0.3333, 0.5, 0.2378], ["N", 0.5, 0.8333, 0.2378], ["N", 0.5, 0.3333, 0.2378], ["N", 0.6667, 0.6667, 0.2378], ["N", 0.8333, 1.0, 0.2378], ["N", 0.6667, 0.1667, 0.2378], ["N", 0.8333, 0.5, 0.2378], ["N", 0.0, 0.8333, 0.2378], ["N", 1.0, 0.3333, 0.2378], ["H", 0.3333, 1.0, 0.2598], ["H", 0.1667, 0.1667, 0.2598], ["H", 0.3333, 0.5, 0.2598], ["H", 0.5, 0.8333, 0.2598], ["H", 0.6667, 0.6667, 0.2598], ["H", 0.6667, 0.1667, 0.2598], ["H", 0.8333, 0.5, 0.2598], ["H", 0.0, 0.8333, 0.2598], ["H", 1.0, 0.3333, 0.2598], ["O", 0.992, 0.1941, 0.9091], ["Ta", 0.653, 0.9787, 0.664], ["O", 0.6108, 0.6669, 0.7213], ["Ta", 0.6521, 0.1641, 0.9362], ["O", 0.5176, 0.1713, 0.6872], ["O", 0.5357, 0.6952, 0.9154], ["O", 0.8697, 0.7496, 0.7059], ["Ta", 0.7805, 0.8503, 0.7278], ["O", 0.2584, 0.5629, 0.7006], ["O", 0.5352, 0.8512, 0.8583], ["O", 0.086, 0.6881, 0.6866], ["O", 0.8424, 0.4461, 0.7457], ["O", 0.2863, 0.6407, 0.6424], ["O", 0.1528, 0.2577, 0.6982], ["Ta", 0.2555, 0.6963, 0.6778], ["O", 0.1894, 0.8909, 0.8035], ["O", 0.8432, 0.6457, 0.9614], ["O", 0.5274, 0.021, 0.9624], ["Ta", 0.3151, 0.9943, 0.7706], ["O", 0.9687, 0.0023, 0.724], ["O", 0.4473, 0.4215, 0.9609], ["O", 0.6603, 0.8654, 0.9619], ["O", 0.6426, 0.4812, 0.92], ["Ta", 0.051, 0.0859, 0.8874], ["O", 0.1544, 0.17, 0.8544], ["O", 0.8912, 0.3904, 0.8527], ["Al", 0.257, 0.8222, 0.8302], ["O", 0.5146, 0.1923, 0.9168], ["O", 0.4896, 0.1104, 0.7858], ["O", 0.8163, 0.3304, 0.917], ["O", 0.8116, 0.1169, 0.6434], ["O", 0.127, 0.3445, 0.9606], ["O", 0.7069, 0.9222, 0.6972], ["O", 0.2841, 0.1201, 0.7499], ["O", 0.4236, 0.3502, 0.6989], ["O", 0.651, 0.138, 0.86], ["O", 0.9334, 0.1924, 0.8245], ["O", 0.929, 0.6302, 0.7885], ["Al", 0.2064, 0.4077, 0.7206], ["O", 0.3785, 0.8093, 0.8085], ["O", 0.8885, 0.4408, 0.6902], ["O", 0.6772, 0.3375, 0.9616], ["O", 0.036, 0.9224, 0.9069], ["Al", 0.5613, 0.5663, 0.9007], ["O", 0.0942, 0.4737, 0.903], ["O", 0.7633, 0.3127, 0.7993], ["O", 0.1351, 0.6749, 0.8517], ["O", 0.6066, 0.4393, 0.758], ["Ta", 0.9838, 0.8332, 0.787], ["Ta", 0.8758, 0.3256, 0.7206], ["O", 0.8766, 0.1911, 0.6934], ["Ta", 0.3549, 0.019, 0.6709], ["Ta", 0.995, 0.3325, 0.9347], ["O", 0.6825, 0.4881, 0.6928], ["Ta", 0.4938, 0.9674, 0.8781], ["O", 0.4037, 0.4068, 0.9008], ["O", 0.2354, 0.1585, 0.9145], ["O", 0.523, 0.0179, 0.6427], ["O", 0.655, 0.6255, 0.8693], ["Ta", 0.5984, 0.0243, 0.7647], ["O", 0.2174, 0.9992, 0.6961], ["O", 0.608, 0.739, 0.8129], ["Al", 0.541, 0.8478, 0.8203], ["O", 0.9725, 0.4846, 0.9581], ["O", 0.7115, 0.1721, 0.7414], ["O", 0.6314, 0.8323, 0.6424], ["O", 0.8934, 0.7764, 0.8268], ["O", 0.0144, 0.0078, 0.9628], ["O", 0.318, 0.1434, 0.9611], ["O", 0.6439, 0.0223, 0.9127], ["O", 0.4122, 0.875, 0.6861], ["O", 0.0238, 0.0128, 0.799], ["Ta", 0.7816, 0.2137, 0.8303], ["O", 0.3469, 0.9528, 0.8566], ["O", 0.0471, 0.3742, 0.736], ["O", 0.2336, 0.8658, 0.6443], ["O", 0.6784, 0.3461, 0.6423], ["O", 0.3682, 0.1663, 0.6445], ["Ta", 0.8825, 0.6173, 0.6839], ["O", 0.1067, 0.3255, 0.6433], ["Ta", 0.7661, 0.4659, 0.7803], ["Ta", 0.0124, 0.5364, 0.8763], ["O", 0.4119, 0.9229, 0.7482], ["O", 0.3899, 0.853, 0.9097], ["O", 0.3467, 0.4481, 0.7435], ["O", 0.6592, 0.0254, 0.806], ["O", 0.6678, 0.5005, 0.8132], ["Ta", 0.4245, 0.3026, 0.9295], ["O", 0.01, 0.0343, 0.6482], ["O", 0.362, 0.6988, 0.9615], ["O", 0.9038, 0.9902, 0.8618], ["O", 0.8691, 0.6581, 0.6458], ["O", 0.8308, 0.1935, 0.9595], ["Ta", 0.5425, 0.3456, 0.6675], ["O", 0.4962, 0.4557, 0.6434], ["O", 0.1016, 0.8736, 0.7525], ["O", 0.1631, 0.8516, 0.96], ["Al", 0.1332, 0.0125, 0.7272], ["Ta", 0.5062, 0.8161, 0.9371], ["Ta", 0.8131, 0.5051, 0.9361], ["O", 0.826, 0.7906, 0.7644], ["Ta", 0.7035, 0.664, 0.8314], ["O", 0.6713, 0.9113, 0.7534], ["Ta", 0.0177, 0.1837, 0.6698], ["Ta", 0.5139, 0.4769, 0.7287], ["O", 0.9236, 0.5999, 0.9016], ["Ta", 0.1434, 0.9903, 0.9416], ["Al", 0.0067, 0.0857, 0.8305]]}, "structure_after_r2scan": {"lattice_angstrom": [[9.567, 5.524, 0.0], [-9.567, 5.524, 0.0], [0.0, 0.0, 46.379]], "sites_fractional": [["Ga", 0.9995, 0.5003, 0.5977], ["Ga", 0.1721, 0.8385, 0.6066], ["Ga", 0.0011, 0.0051, 0.6076], ["Ga", 0.1665, 0.3369, 0.605], ["Ga", 0.3307, 0.6659, 0.6053], ["Ga", 0.3362, 0.1681, 0.6051], ["Ga", 0.4977, 0.4954, 0.6054], ["Ga", 0.6675, 0.8346, 0.6041], ["Ga", 0.5007, 0.0003, 0.6061], ["Ga", 0.6644, 0.332, 0.6047], ["Ga", 0.8335, 0.667, 0.6071], ["Ga", 0.8312, 0.1638, 0.6021], ["N", 0.1652, 0.6695, 0.5907], ["N", 0.3367, 0.0017, 0.591], ["N", 0.168, 0.1694, 0.5922], ["N", 0.3328, 0.5011, 0.5914], ["N", 0.4977, 0.8323, 0.5916], ["N", 0.4997, 0.3321, 0.5898], ["N", 0.6666, 0.6656, 0.5924], ["N", 0.8362, 0.9987, 0.5901], ["N", 0.6652, 0.1659, 0.5907], ["N", 0.8324, 0.5014, 0.5911], ["N", 0.0017, 0.8367, 0.5938], ["N", 0.9981, 0.333, 0.5896], ["Ga", 0.1683, 0.6692, 0.5484], ["Ga", 0.3345, 0.0008, 0.5493], ["Ga", 0.1669, 0.1666, 0.5498], ["Ga", 0.3337, 0.5001, 0.5494], ["Ga", 0.4998, 0.8338, 0.5494], ["Ga", 0.4993, 0.3328, 0.5488], ["Ga", 0.6665, 0.6662, 0.5498], ["Ga", 0.8343, 0.9991, 0.5487], ["Ga", 0.6654, 0.1662, 0.5489], ["Ga", 0.8312, 0.5002, 0.5485], ["Ga", 0.0004, 0.8344, 0.5505], ["Ga", 0.0001, 0.332, 0.5477], ["N", 0.0, 0.5, 0.5352], ["N", 0.1667, 0.8333, 0.5352], ["N", 0.0, 0.0, 0.5352], ["N", 0.1667, 0.3333, 0.5352], ["N", 0.3333, 0.6667, 0.5352], ["N", 0.3333, 0.1667, 0.5352], ["N", 0.5, 0.5, 0.5352], ["N", 0.6667, 0.8333, 0.5352], ["N", 0.5, 0.0, 0.5352], ["N", 0.6667, 0.3333, 0.5352], ["N", 0.8333, 0.6667, 0.5352], ["N", 0.8333, 0.1667, 0.5352], ["Ga", 0.0, 0.5, 0.493], ["Ga", 0.1667, 0.8333, 0.493], ["Ga", 0.0, 0.0, 0.493], ["Ga", 0.1667, 0.3333, 0.493], ["Ga", 0.3333, 0.6667, 0.493], ["Ga", 0.3333, 0.1667, 0.493], ["Ga", 0.5, 0.5, 0.493], ["Ga", 0.6667, 0.8333, 0.493], ["Ga", 0.5, 0.0, 0.493], ["Ga", 0.6667, 0.3333, 0.493], ["Ga", 0.8333, 0.6667, 0.493], ["Ga", 0.8333, 0.1667, 0.493], ["N", 0.1667, 0.6667, 0.4792], ["N", 0.3333, 1.0, 0.4792], ["N", 0.1667, 0.1667, 0.4792], ["N", 0.3333, 0.5, 0.4792], ["N", 0.5, 0.8333, 0.4792], ["N", 0.5, 0.3333, 0.4792], ["N", 0.6667, 0.6667, 0.4792], ["N", 0.8333, 1.0, 0.4792], ["N", 0.6667, 0.1667, 0.4792], ["N", 0.8333, 0.5, 0.4792], ["N", 0.0, 0.8333, 0.4792], ["N", 1.0, 0.3333, 0.4792], ["Ga", 0.1667, 0.6667, 0.437], ["Ga", 0.3333, 1.0, 0.437], ["Ga", 0.1667, 0.1667, 0.437], ["Ga", 0.3333, 0.5, 0.437], ["Ga", 0.5, 0.8333, 0.437], ["Ga", 0.5, 0.3333, 0.437], ["Ga", 0.6667, 0.6667, 0.437], ["Ga", 0.8333, 1.0, 0.437], ["Ga", 0.6667, 0.1667, 0.437], ["Ga", 0.8333, 0.5, 0.437], ["Ga", 0.0, 0.8333, 0.437], ["Ga", 1.0, 0.3333, 0.437], ["N", 0.0, 0.5, 0.4232], ["N", 0.1667, 0.8333, 0.4232], ["N", 0.0, 0.0, 0.4232], ["N", 0.1667, 0.3333, 0.4232], ["N", 0.3333, 0.6667, 0.4232], ["N", 0.3333, 0.1667, 0.4232], ["N", 0.5, 0.5, 0.4232], ["N", 0.6667, 0.8333, 0.4232], ["N", 0.5, 0.0, 0.4232], ["N", 0.6667, 0.3333, 0.4232], ["N", 0.8333, 0.6667, 0.4232], ["N", 0.8333, 0.1667, 0.4232], ["Ga", 0.0, 0.5, 0.381], ["Ga", 0.1667, 0.8333, 0.381], ["Ga", 0.0, 0.0, 0.381], ["Ga", 0.1667, 0.3333, 0.381], ["Ga", 0.3333, 0.6667, 0.381], ["Ga", 0.3333, 0.1667, 0.381], ["Ga", 0.5, 0.5, 0.381], ["Ga", 0.6667, 0.8333, 0.381], ["Ga", 0.5, 0.0, 0.381], ["Ga", 0.6667, 0.3333, 0.381], ["Ga", 0.8333, 0.6667, 0.381], ["Ga", 0.8333, 0.1667, 0.381], ["N", 0.1667, 0.6667, 0.3672], ["N", 0.3333, 1.0, 0.3672], ["N", 0.1667, 0.1667, 0.3672], ["N", 0.3333, 0.5, 0.3672], ["N", 0.5, 0.8333, 0.3672], ["N", 0.5, 0.3333, 0.3672], ["N", 0.6667, 0.6667, 0.3672], ["N", 0.8333, 1.0, 0.3672], ["N", 0.6667, 0.1667, 0.3672], ["N", 0.8333, 0.5, 0.3672], ["N", 0.0, 0.8333, 0.3672], ["N", 1.0, 0.3333, 0.3672], ["H", 0.3333, 1.0, 0.3452], ["H", 0.1667, 0.1667, 0.3452], ["H", 0.3333, 0.5, 0.3452], ["H", 0.5, 0.8333, 0.3452], ["H", 0.6667, 0.6667, 0.3452], ["H", 0.6667, 0.1667, 0.3452], ["H", 0.8333, 0.5, 0.3452], ["H", 0.0, 0.8333, 0.3452], ["H", 1.0, 0.3333, 0.3452], ["Ga", 0.998, 0.4987, 0.9986], ["Ga", 0.1671, 0.8315, 1.0], ["Ga", 0.0015, 0.0012, 0.0018], ["Ga", 0.1659, 0.3361, 0.9995], ["Ga", 0.3364, 0.6693, 0.9998], ["Ga", 0.3352, 0.1654, 0.0008], ["Ga", 0.4946, 0.4902, 0.9978], ["Ga", 0.6658, 0.835, 0.9995], ["Ga", 0.5016, 0.9999, 0.0019], ["Ga", 0.6679, 0.333, 0.0014], ["Ga", 0.8341, 0.6663, 0.0005], ["Ga", 0.8344, 0.1675, 0.9998], ["N", 0.1655, 0.664, 0.0128], ["N", 0.3331, 0.9977, 0.0144], ["N", 0.1696, 0.1711, 0.0137], ["N", 0.3344, 0.5004, 0.0128], ["N", 0.5007, 0.8338, 0.0151], ["N", 0.5009, 0.3305, 0.0145], ["N", 0.6628, 0.6629, 0.0117], ["N", 0.8345, 0.0012, 0.0136], ["N", 0.6695, 0.1677, 0.0146], ["N", 0.8344, 0.5, 0.0143], ["N", 1.0, 0.8326, 0.0142], ["N", 0.9992, 0.3342, 0.0139], ["Ga", 0.1663, 0.666, 0.0553], ["Ga", 0.3333, 0.9996, 0.0561], ["Ga", 0.1675, 0.1681, 0.0558], ["Ga", 0.3337, 0.5001, 0.0552], ["Ga", 0.5, 0.8332, 0.0563], ["Ga", 0.5002, 0.3333, 0.0561], ["Ga", 0.6655, 0.6657, 0.0549], ["Ga", 0.8331, 0.0004, 0.0558], ["Ga", 0.6674, 0.167, 0.0563], ["Ga", 0.834, 0.4999, 0.056], ["Ga", 0.0001, 0.8329, 0.0561], ["Ga", 0.9998, 0.3337, 0.0557], ["N", 0.0, 0.5, 0.0698], ["N", 0.1667, 0.8333, 0.0698], ["N", 0.0, 0.0, 0.0698], ["N", 0.1667, 0.3333, 0.0698], ["N", 0.3333, 0.6667, 0.0698], ["N", 0.3333, 0.1667, 0.0698], ["N", 0.5, 0.5, 0.0698], ["N", 0.6667, 0.8333, 0.0698], ["N", 0.5, 0.0, 0.0698], ["N", 0.6667, 0.3333, 0.0698], ["N", 0.8333, 0.6667, 0.0698], ["N", 0.8333, 0.1667, 0.0698], ["Ga", 0.0, 0.5, 0.112], ["Ga", 0.1667, 0.8333, 0.112], ["Ga", 0.0, 0.0, 0.112], ["Ga", 0.1667, 0.3333, 0.112], ["Ga", 0.3333, 0.6667, 0.112], ["Ga", 0.3333, 0.1667, 0.112], ["Ga", 0.5, 0.5, 0.112], ["Ga", 0.6667, 0.8333, 0.112], ["Ga", 0.5, 0.0, 0.112], ["Ga", 0.6667, 0.3333, 0.112], ["Ga", 0.8333, 0.6667, 0.112], ["Ga", 0.8333, 0.1667, 0.112], ["N", 0.1667, 0.6667, 0.1258], ["N", 0.3333, 1.0, 0.1258], ["N", 0.1667, 0.1667, 0.1258], ["N", 0.3333, 0.5, 0.1258], ["N", 0.5, 0.8333, 0.1258], ["N", 0.5, 0.3333, 0.1258], ["N", 0.6667, 0.6667, 0.1258], ["N", 0.8333, 1.0, 0.1258], ["N", 0.6667, 0.1667, 0.1258], ["N", 0.8333, 0.5, 0.1258], ["N", 0.0, 0.8333, 0.1258], ["N", 1.0, 0.3333, 0.1258], ["Ga", 0.1667, 0.6667, 0.168], ["Ga", 0.3333, 1.0, 0.168], ["Ga", 0.1667, 0.1667, 0.168], ["Ga", 0.3333, 0.5, 0.168], ["Ga", 0.5, 0.8333, 0.168], ["Ga", 0.5, 0.3333, 0.168], ["Ga", 0.6667, 0.6667, 0.168], ["Ga", 0.8333, 1.0, 0.168], ["Ga", 0.6667, 0.1667, 0.168], ["Ga", 0.8333, 0.5, 0.168], ["Ga", 0.0, 0.8333, 0.168], ["Ga", 1.0, 0.3333, 0.168], ["N", 0.0, 0.5, 0.1818], ["N", 0.1667, 0.8333, 0.1818], ["N", 0.0, 0.0, 0.1818], ["N", 0.1667, 0.3333, 0.1818], ["N", 0.3333, 0.6667, 0.1818], ["N", 0.3333, 0.1667, 0.1818], ["N", 0.5, 0.5, 0.1818], ["N", 0.6667, 0.8333, 0.1818], ["N", 0.5, 0.0, 0.1818], ["N", 0.6667, 0.3333, 0.1818], ["N", 0.8333, 0.6667, 0.1818], ["N", 0.8333, 0.1667, 0.1818], ["Ga", 0.0, 0.5, 0.224], ["Ga", 0.1667, 0.8333, 0.224], ["Ga", 0.0, 0.0, 0.224], ["Ga", 0.1667, 0.3333, 0.224], ["Ga", 0.3333, 0.6667, 0.224], ["Ga", 0.3333, 0.1667, 0.224], ["Ga", 0.5, 0.5, 0.224], ["Ga", 0.6667, 0.8333, 0.224], ["Ga", 0.5, 0.0, 0.224], ["Ga", 0.6667, 0.3333, 0.224], ["Ga", 0.8333, 0.6667, 0.224], ["Ga", 0.8333, 0.1667, 0.224], ["N", 0.1667, 0.6667, 0.2378], ["N", 0.3333, 1.0, 0.2378], ["N", 0.1667, 0.1667, 0.2378], ["N", 0.3333, 0.5, 0.2378], ["N", 0.5, 0.8333, 0.2378], ["N", 0.5, 0.3333, 0.2378], ["N", 0.6667, 0.6667, 0.2378], ["N", 0.8333, 1.0, 0.2378], ["N", 0.6667, 0.1667, 0.2378], ["N", 0.8333, 0.5, 0.2378], ["N", 0.0, 0.8333, 0.2378], ["N", 1.0, 0.3333, 0.2378], ["H", 0.3333, 1.0, 0.2598], ["H", 0.1667, 0.1667, 0.2598], ["H", 0.3333, 0.5, 0.2598], ["H", 0.5, 0.8333, 0.2598], ["H", 0.6667, 0.6667, 0.2598], ["H", 0.6667, 0.1667, 0.2598], ["H", 0.8333, 0.5, 0.2598], ["H", 0.0, 0.8333, 0.2598], ["H", 1.0, 0.3333, 0.2598], ["O", 0.0008, 0.1928, 0.9099], ["Ta", 0.6746, 0.0007, 0.6659], ["O", 0.5839, 0.6496, 0.7249], ["Ta", 0.6599, 0.1596, 0.9364], ["O", 0.4881, 0.1635, 0.6889], ["O", 0.5296, 0.6906, 0.9142], ["O", 0.8395, 0.7358, 0.7064], ["Ta", 0.7492, 0.8372, 0.7297], ["O", 0.2215, 0.553, 0.7011], ["O", 0.5281, 0.8724, 0.861], ["O", 0.0501, 0.6694, 0.6832], ["O", 0.8044, 0.4285, 0.7437], ["O", 0.2882, 0.6476, 0.6433], ["O", 0.1185, 0.2511, 0.699], ["Ta", 0.2259, 0.6875, 0.6774], ["O", 0.1757, 0.8855, 0.8034], ["O", 0.842, 0.642, 0.9613], ["O", 0.5335, 0.0202, 0.9628], ["Ta", 0.2947, 0.9996, 0.7707], ["O", 0.9358, 0.9891, 0.7256], ["O", 0.4516, 0.418, 0.9607], ["O", 0.6585, 0.859, 0.9612], ["O", 0.6436, 0.4745, 0.9198], ["Ta", 0.0562, 0.0812, 0.8878], ["O", 0.1516, 0.1656, 0.8542], ["O", 0.8939, 0.4003, 0.8524], ["Al", 0.2568, 0.8322, 0.8304], ["O", 0.5183, 0.1794, 0.9146], ["O", 0.4698, 0.1123, 0.7862], ["O", 0.8207, 0.328, 0.9174], ["O", 0.8279, 0.1468, 0.6414], ["O", 0.1333, 0.3493, 0.9606], ["O", 0.6646, 0.8996, 0.699], ["O", 0.2613, 0.1223, 0.7487], ["O", 0.3907, 0.3437, 0.6975], ["O", 0.6477, 0.153, 0.8611], ["O", 0.9222, 0.1885, 0.8274], ["O", 0.903, 0.6201, 0.7853], ["Al", 0.1727, 0.4004, 0.7215], ["O", 0.3836, 0.8243, 0.8092], ["O", 0.8566, 0.4214, 0.6891], ["O", 0.673, 0.3315, 0.9609], ["O", 0.0455, 0.9182, 0.9067], ["Al", 0.5607, 0.5613, 0.9016], ["O", 0.0963, 0.4743, 0.9029], ["O", 0.7522, 0.316, 0.7998], ["O", 0.142, 0.683, 0.852], ["O", 0.5682, 0.4139, 0.7583], ["Ta", 0.9653, 0.826, 0.7873], ["Ta", 0.8386, 0.3082, 0.7203], ["O", 0.8368, 0.1617, 0.6914], ["Ta", 0.3258, 0.0092, 0.6739], ["Ta", 0.0022, 0.3332, 0.934], ["O", 0.6518, 0.4726, 0.694], ["Ta", 0.484, 0.989, 0.8804], ["O", 0.4053, 0.4008, 0.9016], ["O", 0.2449, 0.1534, 0.9141], ["O", 0.5233, 0.0061, 0.6467], ["O", 0.6552, 0.6173, 0.8704], ["Ta", 0.5704, 0.0118, 0.767], ["O", 0.1822, 0.9967, 0.6956], ["O", 0.6116, 0.7554, 0.8177], ["Al", 0.5418, 0.8622, 0.8238], ["O", 0.972, 0.4827, 0.9582], ["O", 0.6797, 0.1524, 0.7416], ["O", 0.6761, 0.8659, 0.643], ["O", 0.8883, 0.7629, 0.8275], ["O", 0.0254, 0.0086, 0.9624], ["O", 0.328, 0.1403, 0.961], ["O", 0.6485, 0.0183, 0.9129], ["O", 0.3551, 0.8636, 0.6917], ["O", 0.0056, 0.0048, 0.8002], ["Ta", 0.7759, 0.2207, 0.8312], ["O", 0.3376, 0.9641, 0.8572], ["O", 0.0082, 0.3554, 0.7358], ["O", 0.2204, 0.86, 0.6446], ["O", 0.6541, 0.3359, 0.6432], ["O", 0.3507, 0.1579, 0.6446], ["Ta", 0.8489, 0.6033, 0.684], ["O", 0.1147, 0.3372, 0.6428], ["Ta", 0.7371, 0.4559, 0.7797], ["Ta", 0.0185, 0.5426, 0.8761], ["O", 0.385, 0.919, 0.7499], ["O", 0.389, 0.8663, 0.9116], ["O", 0.3123, 0.4361, 0.7442], ["O", 0.6519, 0.0352, 0.8074], ["O", 0.6473, 0.5017, 0.8119], ["Ta", 0.4339, 0.2983, 0.9297], ["O", 0.0082, 0.0425, 0.6473], ["O", 0.3639, 0.7003, 0.9611], ["O", 0.9038, 0.9832, 0.8635], ["O", 0.8357, 0.6489, 0.6462], ["O", 0.8367, 0.192, 0.9594], ["Ta", 0.5148, 0.3361, 0.6678], ["O", 0.4772, 0.4509, 0.6431], ["O", 0.0829, 0.874, 0.7528], ["O", 0.1674, 0.8464, 0.9604], ["Al", 0.1053, 0.0104, 0.7278], ["Ta", 0.5065, 0.8155, 0.9362], ["Ta", 0.8176, 0.5032, 0.9361], ["O", 0.8038, 0.7845, 0.7662], ["Ta", 0.6974, 0.6631, 0.8326], ["O", 0.6417, 0.8968, 0.7556], ["Ta", 0.006, 0.1893, 0.6668], ["Ta", 0.4779, 0.458, 0.7295], ["O", 0.9259, 0.5998, 0.902], ["Ta", 0.1522, 0.9863, 0.9414], ["Al", 0.9976, 0.0829, 0.8318]]}, "definitions": "The barrier for holes is the channel's valence edge less the insulator's, and that for electrons is the insulator's conduction edge less the channel's. By our own rule, the glass's valence edge passes over one filled level for every 20 anions, which in oxides usually puts it 0.2 to 0.7 eV under the highest, and with nitrogen can put it further. Its conduction edge passes over up to as many empty levels that are spread over fewer than ten atoms.", "run_times": ["r²SCAN and HSE06 on the channel's crystal (4 atoms): 11 s on 16 vCPUs (Intel Xeon).", "melt, quench and vibrations of the glass with PET-MAD, 6 runs (99 atoms): 953 to 1,958 s each on 4 vCPUs (AMD EPYC, Intel Xeon).", "r²SCAN relaxation of the glass in the DFT code, 6 runs (99 atoms): 158 to 726 s each on 16 vCPUs (AMD EPYC, Intel Xeon).", "levels of the glass in the DFT code, once with HSE06 and twice with dielectric-dependent PBE0, 6 runs (99 atoms): 234 to 569 s each on 16 vCPUs (AMD EPYC, Intel Xeon).", "melt and quench of the insulator on the channel with PET-MAD, 10 runs (276 atoms): 786 to 1,483 s each on 16 vCPUs (AMD EPYC, Intel Xeon).", "r²SCAN relaxation of the stack in the DFT code, 10 runs (366 atoms): 371 to 963 s each on 16 vCPUs (AMD EPYC, Intel Xeon)."]}